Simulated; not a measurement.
{"material": "amorphous C₆₇H₃₃ at 2.518 g/cm³", "family": "covalent amorphous films", "design": {"base": "C", "second": "H", "second_percent": 33, "third": null, "third_percent": 0, "fourth": null, "fourth_percent": 0, "packing": 93}, "nominal_atomic_percent": {"C": 67.0, "H": 33.0}, "method": "One cell of this glass, which learned potentials quenched from the melt and DFT then relaxed. One cell's values scatter about the glass's. Springs hindered gas molecules from forming while it was hot, and where there is Si they also hinder any O from bonding to C or H. The density is an input. So fast a quench leaves far more dangling bonds than a real film has, and the composition may really crystallise or unmix. VASP then calculated the cells in r²SCAN+rVV10 at one k-point, without spin. A cell counts as relaxed if no force is over 0.15 eV/Å. A learned potential proposes how the ions follow a strain or a field, and directions in which it slides are pinned. That can leave one cell's modulus a fifth too high. The moduli are Voigt's averages, an upper bound. Neighbours are counted within 0.4 Å of the sum of their covalent radii but not across four-membered rings, and their means are over the atoms other than hydrogen. The mean bond length averages each kind of bond's median, and leaves out bonds to hydrogen. The formation energy is from the elements' crystals and molecules, whose runs had their own cutoff and k-meshes, with no correction. The electrons' responses are plain r²SCAN's. The spectrum is of independent electrons on a finer mesh, with the empty bands raised by HSE06's shift. The index is at 633 nm, from ε∞ in a finite field, with that spectrum's dispersion. A defect's absorption can pull a cell's index below √ε∞.", "check_against_measurements": {"summary": "Against measurements on deposited films, at their measured densities, this method's mean error, and its root-mean-square error in a change, were: Young's modulus 15% high and 31% (9 cases, and 4 with no value); index 31% high and 76% (10 cases, and 7 with no value); dielectric constant κ 4% low and 23% (13 cases, and 1 with no value). Over amorphous materials of all sorts, they were 1% high and 2% for 50 bond lengths, and 1% high and 13% for 53 coordination numbers. The index did no better than predicting no change. No formation energy or thermal conductivity was compared.", "properties": {"Young's modulus": {"bar": "missed, with an error in a change of 31%, against a bar of 22% and 143% for predicting no change", "least_change_taken_as_resolved": "37%"}, "dielectric constant κ": {"bar": "missed, with an error in a change of 23%, against a bar of 15% and 40% for predicting no change", "least_change_taken_as_resolved": "27%"}, "mean bond length": {"bar": "missed, with an error in a change of 2.7% among films, against a bar of 2% and 22% for predicting no change", "least_change_taken_as_resolved": "4%"}, "mean coordination number": {"bar": "missed, with an error in a change of 13% (15% among films), against a bar of 10% and 69% for predicting no change", "least_change_taken_as_resolved": "17%"}}, "failed": {"refractive index": "an error in a change of 76%, against a bar of 3.5% and 18% for predicting no change"}}, "atoms_in_the_cell": {"C": 86, "H": 42}, "density_g_per_cm3": 2.518, "youngs_modulus_gpa": 377.563, "mean_coordination": 3.581, "mean_bond_length_angstrom": 1.496, "formation_energy_ev_per_atom": 0.349, "pressure_gpa": 20.629, "bulk_modulus_gpa": 239.381, "shear_modulus_gpa": 152.597, "hse06_gap_between_levels_at_gamma_ev": 0.994, "failures": ["It gave no response to a field. Its ε∞ was very uneven or far too large, as a level in the gap can make it, and is left out."], "structure_from_the_learned_potential": {"cubic_cell_side_angstrom": 8.917, "positions_angstrom": {"C": [[5.942, 2.775, 3.25], [0.594, 5.414, 2.594], [3.126, 8.664, 0.526], [3.041, 0.381, 5.101], [3.76, 6.301, 8.359], [0.955, 0.607, 8.013], [7.959, 6.553, 4.992], [6.783, 5.252, 1.3], [6.885, 1.648, 8.223], [4.909, 5.54, 8.643], [0.684, 6.844, 3.005], [1.814, 0.21, 2.948], [4.638, 4.707, 2.169], [1.379, 6.049, 5.212], [3.657, 1.759, 5.122], [3.397, 1.335, 7.659], [0.561, 0.835, 2.452], [5.787, 3.723, 5.58], [6.836, 7.074, 4.174], [5.299, 1.092, 1.441], [0.522, 2.351, 2.786], [1.752, 3.836, 6.243], [3.874, 8.714, 8.113], [8.707, 5.32, 7.058], [1.882, 1.501, 7.279], [8.59, 6.63, 0.331], [5.337, 6.174, 5.623], [7.311, 3.75, 5.552], [8.241, 2.25, 8.621], [7.691, 0.382, 4.946], [8.139, 2.752, 2.151], [7.284, 2.878, 3.279], [8.75, 5.312, 8.6], [5.403, 8.572, 8.398], [5.422, 6.286, 4.109], [5.295, 2.695, 6.605], [1.333, 2.949, 7.377], [5.354, 2.532, 1.945], [1.625, 4.597, 2.546], [3.708, 7.39, 7.309], [8.7, 0.548, 1.302], [2.651, 7.454, 1.228], [0.352, 1.323, 0.21], [3.031, 6.954, 3.611], [0.439, 8.364, 7.656], [2.938, 2.611, 2.808], [2.846, 6.329, 0.535], [3.742, 0.912, 1.188], [6.891, 7.693, 1.483], [1.568, 3.201, 4.905], [6.476, 8.484, 4.685], [4.038, 3.327, 1.906], [1.194, 5.264, 6.451], [5.306, 5.246, 1.094], [6.793, 4.132, 7.902], [7.539, 8.732, 0.723], [5.112, 4.901, 6.309], [8.198, 7.813, 8.407], [5.58, 8.547, 5.872], [0.435, 2.918, 4.237], [0.334, 6.538, 4.463], [8.755, 2.818, 7.32], [3.522, 1.928, 0.109], [3.592, 3.186, 0.49], [6.253, 0.672, 0.25], [7.889, 6.431, 6.438], [1.662, 3.157, 2.248], [4.896, 7.349, 6.376], [2.037, 7.579, 2.657], [7.394, 6.537, 1.173], [4.134, 2.035, 6.516], [2.9, 2.857, 4.332], [2.657, 6.232, 4.7], [7.286, 7.329, 7.324], [7.993, 3.163, 0.833], [5.417, 3.759, 4.168], [6.024, 2.824, 7.874], [7.977, 3.262, 4.475], [4.443, 7.158, 3.335], [7.532, 4.423, 0.273], [3.076, 1.12, 2.53], [5.156, 4.918, 3.501], [5.715, 5.058, 7.642], [7.911, 4.015, 6.863], [1.723, 0.272, 4.456], [6.046, 7.996, 7.18]], "H": [[3.49, 4.023, 8.74], [7.242, 7.208, 3.202], [3.438, 5.761, 5.247], [3.725, 8.627, 4.638], [1.077, 1.073, 4.748], [4.59, 1.687, 4.559], [8.328, 8.88, 5.711], [5.984, 7.841, 2.009], [5.978, 0.115, 3.889], [2.136, 0.145, 0.272], [1.224, 8.302, 4.81], [2.749, 7.358, 6.807], [5.359, 7.714, 0.154], [0.764, 4.864, 0.003], [5.286, 2.923, 8.638], [7.088, 1.075, 7.32], [1.636, 3.436, 8.295], [2.511, 5.392, 0.934], [1.154, 1.93, 0.577], [7.378, 1.37, 5.247], [5.165, 0.594, 6.025], [1.682, 3.102, 1.174], [4.065, 4.661, 6.455], [8.575, 2.035, 6.589], [3.841, 0.774, 3.205], [6.942, 4.812, 2.285], [0.794, 7.8, 6.805], [4.663, 8.209, 3.424], [1.857, 5.673, 7.223], [8.257, 0.481, 4.015], [8.524, 5.008, 2.602], [0.569, 6.92, 0.853], [2.823, 3.942, 6.34], [5.568, 0.489, 2.295], [1.738, 1.273, 6.249], [2.595, 5.014, 2.731], [6.027, 3.039, 1.257], [6.4, 6.164, 5.879], [4.587, 6.952, 2.278], [3.456, 3.77, 4.502], [2.959, 8.904, 6.085], [8.823, 7.451, 2.589]]}}, "structure_relaxed_by_dft": {"cubic_cell_side_angstrom": 8.917, "positions_angstrom": {"C": [[5.97, 2.822, 3.22], [0.568, 5.428, 2.595], [3.13, 8.651, 0.534], [3.07, 0.387, 5.1], [3.732, 6.273, 8.313], [0.92, 0.6, 8.015], [7.969, 6.56, 5.015], [6.757, 5.239, 1.316], [6.9, 1.663, 8.241], [4.899, 5.559, 8.641], [0.696, 6.842, 3.026], [1.828, 0.157, 2.984], [4.614, 4.705, 2.167], [1.4, 6.042, 5.241], [3.659, 1.783, 5.118], [3.384, 1.322, 7.665], [0.589, 0.778, 2.44], [5.801, 3.733, 5.59], [6.859, 7.112, 4.179], [5.298, 1.085, 1.454], [0.527, 2.308, 2.744], [1.758, 3.83, 6.244], [3.86, 8.706, 8.111], [8.728, 5.309, 7.07], [1.867, 1.481, 7.279], [8.595, 6.601, 0.351], [5.317, 6.204, 5.604], [7.32, 3.757, 5.552], [8.274, 2.279, 8.617], [7.691, 0.427, 4.969], [8.167, 2.778, 2.132], [7.299, 2.969, 3.243], [8.745, 5.284, 8.614], [5.399, 8.575, 8.403], [5.435, 6.304, 4.097], [5.284, 2.709, 6.618], [1.342, 2.934, 7.365], [5.34, 2.543, 1.924], [1.595, 4.611, 2.479], [3.679, 7.402, 7.288], [8.72, 0.499, 1.292], [2.67, 7.421, 1.237], [0.331, 1.341, 0.222], [3.05, 6.925, 3.628], [0.398, 8.359, 7.651], [2.921, 2.614, 2.811], [2.808, 6.316, 0.503], [3.744, 0.906, 1.194], [6.899, 7.666, 1.487], [1.556, 3.186, 4.897], [6.487, 8.512, 4.691], [4.01, 3.334, 1.906], [1.226, 5.25, 6.484], [5.282, 5.248, 1.088], [6.789, 4.131, 7.902], [7.558, 8.677, 0.701], [5.138, 4.928, 6.306], [8.178, 7.769, 8.415], [5.59, 8.57, 5.878], [0.432, 2.897, 4.223], [0.355, 6.513, 4.491], [8.762, 2.819, 7.31], [3.507, 1.919, 0.116], [3.562, 3.183, 0.488], [6.265, 0.669, 0.256], [7.888, 6.404, 6.44], [1.645, 3.162, 2.238], [4.874, 7.372, 6.356], [2.054, 7.55, 2.674], [7.403, 6.505, 1.201], [4.122, 2.052, 6.53], [2.893, 2.867, 4.331], [2.685, 6.212, 4.718], [7.228, 7.25, 7.351], [8.023, 3.182, 0.827], [5.411, 3.775, 4.185], [6.024, 2.832, 7.879], [7.987, 3.304, 4.461], [4.459, 7.161, 3.327], [7.495, 4.417, 0.273], [3.07, 1.117, 2.537], [5.182, 4.919, 3.5], [5.761, 5.122, 7.634], [7.922, 4.018, 6.865], [1.744, 0.239, 4.485], [6.029, 7.997, 7.175]], "H": [[3.476, 4.007, 8.716], [7.292, 7.267, 3.22], [3.461, 5.746, 5.276], [3.753, 8.64, 4.632], [1.086, 1.038, 4.76], [4.593, 1.72, 4.559], [8.32, 0.002, 5.742], [5.991, 7.83, 2.006], [5.988, 0.139, 3.888], [2.128, 0.123, 0.319], [1.267, 8.266, 4.861], [2.713, 7.373, 6.783], [5.355, 7.728, 0.172], [0.748, 4.817, 0.025], [5.277, 2.918, 8.638], [7.131, 1.079, 7.348], [1.655, 3.406, 8.291], [2.4, 5.379, 0.828], [1.177, 1.901, 0.583], [7.354, 1.407, 5.284], [5.179, 0.619, 6.028], [1.699, 3.085, 1.161], [4.094, 4.675, 6.484], [8.583, 2.034, 6.578], [3.838, 0.786, 3.217], [6.918, 4.783, 2.289], [0.766, 7.818, 6.786], [4.676, 8.214, 3.398], [1.915, 5.641, 7.255], [8.27, 0.543, 4.046], [8.494, 5.031, 2.661], [0.578, 6.897, 0.865], [2.833, 3.936, 6.322], [5.579, 0.482, 2.308], [1.726, 1.243, 6.247], [2.576, 5.039, 2.56], [5.938, 3.053, 1.203], [6.366, 6.186, 5.854], [4.574, 6.945, 2.263], [3.436, 3.796, 4.496], [3.021, 0.009, 6.091], [8.834, 7.465, 2.616]]}}, "run_times": ["melt and quenches on learned NEPs in LAMMPS, and an anneal on PET-MAD-S 1.6, 6 runs (128 to 132 atoms): 4,804 to 6,968 s each on 4 vCPUs (AMD EPYC, Intel Xeon).", "r²SCAN+rVV10 relaxation in VASP, 6 runs (128 to 132 atoms): 251 to 994 s each on 16 vCPUs (AMD EPYC, Intel Xeon).", "r²SCAN response to a field in VASP, with no result, 2 runs: 54 to 97 s each on 16 vCPUs (Intel Xeon).", "r²SCAN+rVV10 elastic constants in VASP, 6 runs (128 to 132 atoms): 645 to 1,467 s each on 16 vCPUs (AMD EPYC, Intel Xeon).", "HSE06 levels in VASP, 4 runs (128 to 132 atoms): 71 to 239 s each on 16 vCPUs (AMD EPYC, Intel Xeon).", "r²SCAN optical spectrum in VASP, 4 runs (128 to 132 atoms): 255 to 377 s each on 16 vCPUs (AMD EPYC, Intel Xeon).", "r²SCAN response to a field in VASP, 2 runs (128 atoms): 444 to 1,295 s each on 16 vCPUs (AMD EPYC, Intel Xeon).", "r²SCAN+rVV10 force constants in VASP, 2 runs (128 atoms): 483 to 903 s each on 16 vCPUs (AMD EPYC)."]}